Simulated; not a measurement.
{"formula": "C5H5CuN4", "space_group": "Pca2_1", "property": "band gap", "method": {"name": "HSE06, without phonons or spin–orbit coupling, but for the values that name the coupling", "program": "dft", "known_error": "In our tests on 80 compounds of Cu or Ag, HSE06 missed the measured gap by 0.35 eV on average, and was usually too narrow."}, "notes": ["HSE06's band edges were sought on its k-mesh, at points where the ground state's bands lie at or near their edges, and where its own levels pointed to a narrower gap. So a place that symmetry doesn't fix is usually taken from those bands, and is only rough.", "Coordinates of k are in the reciprocal axes of the conventional cell."], "caution": "The crystal's structure or ground state is in some doubt; see the notes after the results.", "values": {"band_gap_eV": 3.02, "gap_type": "indirect", "valence_top_at": "near k = (0, 0, 0.33)", "conduction_bottom_at": "zone-boundary point k = (0, 0.5, 0)", "least_direct_gap_eV": 3.06, "least_direct_gap_at": "Γ", "band_gap_with_spin_orbit_eV": 3.02}, "structure": {"cell": {"a": 11.292, "b": 6.812, "c": 7.896}, "sites": [["Cu", "4a", 0.0115, 0.2145, 0], ["C", "4a", -0.0002, 0.9804, 0.3361], ["C", "4a", 0.1308, 0.4155, 0.5503], ["C", "4a", 0.166, 0.5608, 0.9319], ["C", "4a", 0.2307, 0.6675, 0.4233], ["C", "4a", 0.2361, 0.3033, 0.556], ["N", "4a", 0.0034, 0.0989, 0.2284], ["N", "4a", 0.1281, 0.5946, 0.4855], ["N", "4a", 0.1609, 0.3795, 0.9986], ["N", "4a", 0.2358, 0.1198, 0.6168], ["H", "4a", 0.0498, 0.3554, 0.6032], ["H", "4a", 0.0843, 0.622, 0.883], ["H", "4a", 0.1605, 0.0613, 0.6644], ["H", "4a", 0.1855, 0.054, 0.139], ["H", "4a", 0.2285, 0.814, 0.3707]], "relaxed_in": "r²SCAN+rVV10", "starting_structure": "a measured one from the Crystallography Open Database"}, "ground_state": {"method": "r²SCAN+rVV10", "program": "dft", "energy_above_hull_meV_per_atom": 196, "band_gap_eV": 1.85, "magnetic_order": "none"}, "notes_on_the_results": {"notes": ["Spin–orbit coupling doesn't change the gap in r²SCAN on this structure, and so is taken not to change HSE06's.", "The remaining notes are on the crystal's structure and ground state.", "Its volume ends 7% smaller than in the measured structure from which it began."]}, "run_times": {"this_property": ["HSE06 single point with band energies (60 atoms, 18 k-points, bands at 8 k-points): 55 s on 32 vCPUs (AMD EPYC).", "r²SCAN single point (60 atoms, 18 k-points): 28 s on 4 vCPUs (AMD EPYC).", "r²SCAN single point (60 atoms, 72 k-points): 19 s on 16 vCPUs (AMD EPYC).", "r²SCAN single point with band energies, 3 runs (60 atoms, 18 k-points): from 18 s (bands at 13 k-points) to 52 s (bands at 55 k-points) on 16 vCPUs, summing to 1.7 min.", "r²SCAN+SOC single point with band energies (60 atoms, 18 k-points, with a search for the band edges over many further k-points): 1.9 min on 16 vCPUs (AMD EPYC).", "Together these used 94 vCPU-minutes.", "Of these, the runs added for a study of the band edges with spin–orbit coupling (methods run: r²SCAN, r²SCAN+SOC) used 65 vCPU-minutes.", "A calculation may also rest on runs that weren't added for it."]}}